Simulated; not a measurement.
{"formula": "Pd6AuGa2", "space_group": "Fmmm", "property": "Bader charges", "method": {"name": "r²SCAN, with Bader's analysis of the density", "program": "our DFT code", "known_error": "In our tests on over 100 crystals, our DFT code's and VASP's mean charges of an element differed by 0.01 e in the median, and by about 0.3 e at most, in perchlorates, where our DFT code's match a calculation with all the electrons."}, "notes": ["Sites are numbered by element in the order of the structure's list, and are given only where an element's atoms differ by 0.05 e or more.", "A Bader charge is not an oxidation state: in a salt it's usually smaller, and in an alloy it also counts how the atoms share the space.", "Our own script averages the atoms' charges, and gives any maximum of the density on a bond between two like atoms of a non-metal or metalloid to those atoms.", "Electrons between the atoms, as in an electride, count as an atom's unless the density has a maximum there.", "The values leave out spin–orbit coupling."], "values": {"mean_charges_e": {"Pd": -0.2, "Au": -0.27, "Ga": 0.74}, "charges_of_unlike_sites_e": {"Pd1": -0.16, "Pd2": -0.22}, "mean_basin_volumes_Å3": {"Pd": 16.0, "Au": 16.8, "Ga": 11.3}}, "structure": {"cell": {"a": 4.219, "b": 10.173, "c": 12.616}, "sites": [["Pd", "8h", 0, 0.3339, 0], ["Pd", "16m", 0, 0.1521, 0.1752], ["Au", "4a", 0, 0, 0], ["Ga", "8i", 0, 0, 0.3434]], "relaxed_in": "r²SCAN", "starting_structure": "a calculated one from the Alexandria database"}, "ground_state": {"method": "r²SCAN", "program": "our DFT code", "energy_above_hull_meV_per_atom": 57, "magnetic_order": "none"}, "run_times": {"this_property": ["Our DFT code, r²SCAN single point with Bader charges (9 atoms, 648 k-points): 71 s on 4 vCPUs (Intel Xeon)."]}}